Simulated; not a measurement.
{"formula": "Tl2CdSnTe4", "space_group": "I-42m", "property": "Mössbauer parameters", "of": {"nucleus": "119Sn"}, "method": {"name": "r²SCAN+rVV10", "program": "dft", "known_error": "In our tests its isomer shifts missed 27 measured ones by 0.12 mm/s on average, and its splittings were typically a quarter off, and too large for tin(II)."}, "notes": ["The parameters are for atoms at rest. Velocities are for the γ ray of 23.87 keV. The splitting has the sign of eQVzz, for the excited level's tabulated quadrupole moment Q of −132 mb (Stone, IAEA, INDC(NDS)-0833, 2021).", "The isomer shift is against CaSnO₃ or SnO₂, from the density at the nucleus by a straight line that is fitted to the measured shifts of 27 sites. How well it ranks similar crystals hasn't been tested.", "Spin–orbit coupling is left out, which can move the gradients at and beside Tl, Sn and Te. In our tests it moved some heavy elements' by next to nothing, and Bi's in Bi₂Se₃ by over half.", "The remaining notes are on the crystal's structure and ground state.", "Without spin–orbit coupling, a narrow gap in r²SCAN+rVV10 of a compound of Sb, Te, Hg or Tl can be too wide as well as too narrow."], "values": {"sites": {"Sn": {"isomer_shift_mm_per_s": 1.89, "quadrupole_splitting_mm_per_s": -0.03, "Vzz_1e21_V_per_m2": 0.33, "asymmetry": 0, "Vzz_axis": "along c"}}}, "structure": {"cell": {"a": 8.507, "c": 7.221}, "sites": [["Tl", "4c", 0, 0.5, 0], ["Cd", "2a", 0, 0, 0], ["Sn", "2b", 0, 0, 0.5], ["Te", "8i", 0.1807, 0.1807, 0.2595]], "relaxed_in": "r²SCAN+rVV10", "starting_structure": "a measured one from the Crystallography Open Database"}, "ground_state": {"method": "r²SCAN+rVV10", "program": "dft", "energy_above_hull_meV_per_atom": 0, "magnetic_order": "none"}, "notes_on_the_results": {"notes": ["By Löwdin's projections, Sn's valence shell holds 1.39 s and 2.27 p electrons, of which the p orbital along the axis of Vzz holds 0.77 electrons, and the two across it 0.75 each on average. These counts move charge from anions to cations, so they compare only between sites with like neighbours, and to about 0.03 electron. In our tests an imbalance of under 0.2 electron followed the gradient poorly. In a few test crystals an s electron was worth about +3.6 mm/s of shift, and a p electron −0.4."]}, "run_times": {"this_property": ["r²SCAN+rVV10 single point with electric field gradients (8 atoms, 144 k-points): 20 s on 4 vCPUs (AMD EPYC).", "r²SCAN+rVV10 single point (8 atoms, 144 k-points): 25 s on 4 vCPUs (AMD EPYC).", "Together these used 3.0 vCPU-minutes."]}}